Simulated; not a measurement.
{"formula": "ScCu3Zn6", "space_group": "P2_1/c", "property": "plasma frequency and Fermi velocity", "method": {"name": "r²SCAN", "program": "The DFT code and BoltzTraP2 26.3.1", "known_error": "In our tests on 28 metals, its plasma frequencies missed the measured ones by 13% in the median and were mostly too high, most of all in the magnets Fe and FeSn, at 1.7 and 2.6 times the measured."}, "notes": ["BoltzTraP2 interpolated the bands from 11676 irreducible k-points. The sums over the Fermi surface are at 300 K, without spin–orbit coupling. The plasma frequency is Drude's, unscreened. All electrons are taken to have one mean free path λ, which isn't calculated. Correlations that make electrons heavier are left out."], "structure": {"cell": {"a": 6.401, "b": 6.371, "c": 8.077, "beta": 119.33}, "sites": [["Sc", "2a", 0, 0, 0], ["Cu", "2b", 0.5, 0, 0], ["Cu", "4e", 0.2267, 0.19, 0.4181], ["Zn", "4e", 0.1384, 0.0235, 0.6738], ["Zn", "4e", 0.2618, 0.6805, 0.8745], ["Zn", "4e", 0.4718, 0.1906, 0.263]], "relaxed_in": "r²SCAN", "starting_structure": "a calculated one from the Alexandria database"}, "values": {"plasma_frequency_eV": 4.63, "rms_fermi_velocity_1e5_m_per_s": 5.8, "resistivity_times_mean_free_path_1e-16_ohm_m2": 14.2, "lowest_plasma_frequency_eV": 4.28, "highest_plasma_frequency_eV": 5.02, "resistivity_times_mean_free_path_along_best_axis_1e-16_ohm_m2": 12.5, "resistivity_times_mean_free_path_along_worst_axis_1e-16_ohm_m2": 16.2}, "ground_state": {"method": "r²SCAN", "program": "dft", "energy_above_hull_meV_per_atom": 56, "magnetic_order": "none"}, "notes_on_the_results": {"notes": ["The plasma frequency is 5.02 eV at 5° from c, 4.56 along b and 4.28 at 5° from the normal to the bc plane, with a root mean square of 4.63. On their own k-mesh, these sums have 0.35 states per eV and atom at the Fermi level.", "The resistivity times λ is 12.5 × 10⁻¹⁶ Ω m² at 8° from c, 14.5 along b and 16.2 at 8° from the normal to the bc plane, with a harmonic mean of 14.2."]}, "run_times": {"this_property": ["r²SCAN single point with band energies, 29 runs (20 atoms, 160 k-points): from 29 s (bands at 87 k-points) to 3.5 min (bands at 768 k-points) on 16 vCPUs (Intel Xeon), summing to 53 min.", "BoltzTraP2, band interpolation and Boltzmann transport, 4 runs (20 atoms, 8 bands): from 6 s (87 irreducible k-points) to 15 s (1,536 irreducible k-points) on 4 vCPUs (AMD EPYC), summing to 35 s.", "BoltzTraP2, band interpolation and Boltzmann transport, 2 runs (20 atoms, 8 bands): 47 s (4,230 irreducible k-points) and 6.3 min (11,676 irreducible k-points) on 32 vCPUs (AMD EPYC).", "Together these used 18 vCPU-hours."]}}